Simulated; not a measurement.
{"formula": "Rb3Ba2CeO6", "space_group": "C2/m", "property": "magnetic ground state among collinear orders", "method": {"name": "r²SCAN", "program": "dft", "known_error": "On oxides and halides that come out as metals without a U in our tests, it told rightly whether a magnet has a net moment or is an antiferromagnet in 25 of 44, and gave moments to 32 of 38 that have no magnetic order. Its competing phases and elements may have used any of our builds. Put on one zero, their energies agreed within 0.13 meV per atom in nine of ten, but about one magnetic run in fifty ended in another state."}, "notes": ["The moments are spins alone, and a site's is that within a sphere whose radius is about 0.4 of its atom's shortest bond.", "A label such as O1 counts that element's sites, in the structure's order.", "r²SCAN leaves the 4f electron of trivalent Ce at the Fermi level, which can make an insulator a metal. A partly filled 4f shell has several states in r²SCAN, and a calculation can end in one that is up to 0.1 eV per atom above the lowest.", "Without a U, r²SCAN can turn an insulating oxide or halide with moments into a metal.", "r²SCAN can give a metal moments that are too large, or that the real one lacks, and can choose the wrong order."], "caution": "Some of these results are doubtful; see the notes after them.", "structure": {"cell": {"a": 6.671, "b": 11.46, "c": 6.887, "beta": 109.35}, "sites": [["Rb", "2a", 0, 0, 0], ["Rb", "4g", 0, 0.3353, 0], ["Ba", "4h", 0, 0.1662, 0.5], ["Ce", "2d", 0, 0.5, 0.5], ["O", "4i", 0.2736, 0, 0.6914], ["O", "8j", 0.2066, 0.3567, 0.6921]], "relaxed_in": "r²SCAN", "starting_structure": "a calculated one from the Alexandria database"}, "values": {"magnetic_order": "ferromagnetic", "kind_of_order_is_decided_in_this_method": false, "net_moment_μB_per_formula_unit": 1.0, "magnetisation_T": 0.047, "site_moments_μB": {"O1": 0.17, "O2": 0.17}, "spin_polarisation_at_fermi_level_percent": -100, "whole_band_gap_of_the_insulating_spin_eV": 2.89, "list_of_orders": [{"order": "parallel spins", "energy_meV_per_magnetic_atom": 0}, {"order": "spins opposed in none of the O1–O2 pairs at 3.15 Å and all of the O1–O1 pairs at 4.32 Å", "energy_meV_per_magnetic_atom": 2.3}, {"order": "spins opposed in all of the O1–O2 pairs at 3.15 Å and none of the O1–O1 pairs at 4.32 Å (0.2 μB on only 1/3 of the O)", "energy_meV_per_magnetic_atom": 3.1}]}, "ground_state": {"method": "r²SCAN", "program": "dft", "energy_above_hull_meV_per_atom": 44}, "notes_on_the_results": {"notes": ["By their coarse meshes of k-points, the list's energies can be several meV off.", "The polarisation is averaged over about 0.1 eV, and is negative since it favours the minority spin.", "The magnetic order is undecided, since the lowest states are too close to rank with confidence. One of them has opposed spins and no net moment, and the values are for another.", "This is the lowest state found from 28 collinear starts. The list's distances and energies, per O, are from rougher runs with fewer k-points, on the structure relaxed from parallel spins. With the two compared states relaxed and with the full k-points, the best other state lies 1.8 meV per O higher. The list leaves out further states, from +5.2 up.", "The ground state's Fermi level lies about 0.2 eV below a gap of about 2.5 eV, with 1 hole between them for every 12 atoms. It is a half-metal, with its gap in the majority spin."]}}